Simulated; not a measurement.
{"formula": "Sr2Pd3In", "space_group": "R-3m", "property": "plasma frequency and Fermi velocity", "method": {"name": "r²SCAN", "program": "The DFT code and BoltzTraP2 26.3.1", "known_error": "In our tests on 28 metals, its plasma frequencies missed the measured ones by 13% in the median and were mostly too high, most of all in the magnets Fe and FeSn, at 1.7 and 2.6 times the measured."}, "notes": ["BoltzTraP2 interpolated the bands from 189 irreducible k-points. The sums over the Fermi surface are at 300 K, without spin–orbit coupling. The plasma frequency is Drude's, unscreened. All electrons are taken to have one mean free path λ, which isn't calculated. Correlations that make electrons heavier are left out."], "structure": {"cell": {"a": 5.89, "c": 13.134}, "sites": [["Sr", "6c", 0, 0, 0.3727], ["Pd", "9d", 0.5, 0, 0.5], ["In", "3a", 0, 0, 0]], "relaxed_in": "r²SCAN", "starting_structure": "a calculated one from the Alexandria database"}, "values": {"plasma_frequency_eV": 3.89, "rms_fermi_velocity_1e5_m_per_s": 5.48, "resistivity_times_mean_free_path_1e-16_ohm_m2": 18.8, "lowest_plasma_frequency_eV": 3.75, "highest_plasma_frequency_eV": 4.17, "resistivity_times_mean_free_path_along_best_axis_1e-16_ohm_m2": 15.6, "resistivity_times_mean_free_path_along_worst_axis_1e-16_ohm_m2": 20.9}, "ground_state": {"method": "r²SCAN", "program": "dft", "energy_above_hull_meV_per_atom": 20, "magnetic_order": "none"}, "notes_on_the_results": {"notes": ["The plasma frequency is 3.75 eV in the ab plane and 4.17 along c, with a root mean square of 3.89. On their own k-mesh, these sums have 0.42 states per eV and atom at the Fermi level.", "The resistivity times λ is 20.9 × 10⁻¹⁶ Ω m² in the ab plane and 15.6 along c, with a harmonic mean of 18.8."]}, "run_times": {"this_property": ["r²SCAN single point with band energies, 2 runs (6 atoms, 7×7×7 k-mesh): 13 s (bands at 77 k-points) and 17 s (bands at 189 k-points) on 4 vCPUs (AMD EPYC).", "r²SCAN single point with band energies (6 atoms, 7×7×7 k-mesh, bands at 320 k-points): 13 s on 16 vCPUs (AMD EPYC).", "BoltzTraP2, band interpolation and Boltzmann transport, 2 runs (6 atoms, 4 bands): 6 s (77 irreducible k-points) and 7 s (189 irreducible k-points) on 4 vCPUs (AMD EPYC).", "Together these used 6.3 vCPU-minutes."]}}